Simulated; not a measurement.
{"formula": "Li2AgCaF8", "space_group": "C2/m", "property": "refractive index and optical absorption", "method": {"name": "r²SCAN by independent particles, moved to HSE06's gap, without excitons, local fields, phonons or spin–orbit coupling", "program": "dft", "known_error": "We have no test on magnets, and in our tests on 54 other crystals with direct gaps over 1.2 eV, it missed the refractive index measured below the gap by 3% on average."}, "notes": ["The onsets share the error of HSE06's gap. We have no test on such magnets, and in our tests on 44 magnetic insulators of 3d metals HSE06 missed the measured gap by 0.7 eV on average.", "The remaining notes are on the crystal's structure and ground state.", "r²SCAN can choose the wrong magnetic order, or give one to a crystal that really has none."], "caution": "Some of these results are doubtful; see the notes after them.", "values": {"refractive_index_at_long_wavelengths": 1.8, "electronic_permittivity": 3.23, "refractive_index_at_589_nm": 2.02, "refractive_index_at_589_nm_by_polarisation": {"at 4° from a": 1.92, "along b": 1.99, "nearly perpendicular to the ab plane": 2.14}, "birefringence_at_long_wavelengths": 0.098, "birefringence_at_589_nm": 0.223, "abbe_number": null, "onset_of_direct_absorption_at_1_per_μm_eV": 2.28, "onset_above_band_gap_eV": 0.08, "onset_of_direct_absorption_at_10_per_μm_eV": 2.34, "direct_absorption_at_589_nm_per_μm": 0, "efficiency_of_an_ideal_solar_cell_0.5_μm_thick_by_direct_absorption_percent": 16.5}, "structure": {"cell": {"a": 6.889, "b": 6.396, "c": 6.853, "beta": 91.42}, "sites": [["Li", "4i", 0.492, 0, 0.2955], ["Ag", "2a", 0, 0, 0], ["Ca", "2c", 0, 0, 0.5], ["F", "4i", 0.2746, 0, 0.0068], ["F", "4i", 0.3163, 0, 0.5016], ["F", "8j", 0.001, 0.2075, 0.2246]], "relaxed_in": "r²SCAN", "starting_structure": "a calculated one from the Alexandria database"}, "ground_state": {"method": "r²SCAN", "program": "dft", "energy_above_hull_meV_per_atom": 68, "magnetic_order": "antiferromagnetic", "kind_of_order_is_decided_in_this_method": false}, "notes_on_the_results": {"notes": ["Every transition is moved up by 1.24 eV, which makes the least direct gap 2.19 eV, as in HSE06. That is also its band gap.", "The transition across r²SCAN's least direct gap is forbidden or nearly so: its Kane energy 2|p|²/m is under 0.01 eV. The first transition at that point whose mean Kane energy is 1 eV or more lies 2.83 eV higher.", "The polarisations' onsets lie close together: their spread, from where one reaches 1 per μm to where all do, is 0.07 eV.", "Up to 9 eV, the mean ε₂, smoothed by 0.1 eV, has peaks of 3.5 at 3.1 eV, 2.7 at 4.6 eV, 4.8 at 5.3 eV and 6.1 at 5.6 eV.", "The mean index rises by 0.2252 from 656 to 486 nm, for an Abbe number of 4.5, which doesn't count, since the crystal absorbs at or near those wavelengths.", "Sunlight (AM1.5G) offers 10.7 mA/cm² above the band gap of 2.19 eV, of which a film 500 nm thick on a mirror, with no reflection at its front, absorbs 9.5. With only the radiative loss of a perfect absorber with that gap, a film's efficiency would be 16.5%. That is as uncertain as the absorption near the edge.", "The shift exceeds the gap that it corrects, so the strength of the absorption near the edge is uncertain. Where that absorption is strong, the index is uncertain too, even at long wavelengths. In a magnet one shift for all transitions is crude, and those within an ion's own shell, which colour many such crystals, are missing.", "The remaining notes are on the crystal's structure and ground state.", "The crystal's relaxation began in space group P-1 with 12 atoms in the primitive cell, and ended within 0.03 Å of the higher symmetry of space group C2/m.", "The magnetic order is undecided, since the lowest states are too close to rank with confidence.", "The gap depends on the order: in r²SCAN and on the same k-points, another state, with a net moment of 1.0 μB per formula unit, has a gap that is 0.18 eV narrower.", "Without a U, the gap in r²SCAN of a compound with moments on an open d shell can be several times too narrow."]}, "run_times": {"this_property": ["HSE06 single point with band energies (24 atoms, 36 k-points, bands at 9 k-points, spin-polarised): 76 s on 16 vCPUs (Intel Xeon).", "r²SCAN single point with independent-particle optics (24 atoms, 128 k-points, 169 bands, k·p interpolation between the k-points, spin-polarised): 2.4 min on 16 vCPUs (Intel Xeon).", "r²SCAN single point with independent-particle optics (24 atoms, 128 k-points, 1 k-point for the optics, 41 empty bands, spin-polarised): 21 s on 16 vCPUs (AMD EPYC).", "Together these used 65 vCPU-minutes."]}}